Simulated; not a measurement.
{"formula": "Na4SiO4", "space_group": "P-1", "property": "Seebeck coefficient against doping and temperature", "of": {"carriers": "holes"}, "method": {"name": "Boltzmann equation at a constant relaxation time, on HSE06's bands with spin–orbit coupling, as our own script fitted them to its levels and r²SCAN's", "program": "The DFT code and BoltzTraP2 26.3.1", "known_error": "In our only tests with gaps over 1 eV in r²SCAN, on three oxides and TiCoSb, whose gaps reach 2.2 eV, it fell short of all 14 measured coefficients, typically by a third."}, "notes": ["BoltzTraP2 interpolated the bands from 223 k-points that symmetry leaves distinct, and misses further points near the edges by about 2 meV.", "Each mass is that of one parabolic band with as many holes and the same conductivity or Seebeck coefficient.", "The values without an axis are for grains of all orientations side by side. In so low a symmetry the axes are the conductivity's principal ones, which are found anew at each doping and temperature.", "While one sign of carrier conducts, the coefficient depends on how the relaxation time changes with energy, and not on its length. The second set of values has scattering in proportion to the density of states, which in doped crystals missed measurements by more, nearly always falling short, and sometimes had the wrong sign.", "Doping only moves the Fermi level in the static crystal's bands, which is crude at 10²¹ per cm³. Phonon drag and polarons are left out, and whether the crystal can be so doped or so heated isn't calculated.", "The remaining notes are on the crystal's structure and ground state.", "The gap in r²SCAN is typically 20 to 30% too narrow, by our tests."], "caution": "Some of these results are doubtful; see the notes after them.", "structure": {"cell": {"a": 5.554, "b": 5.561, "c": 8.387, "alpha": 71.81, "beta": 80.85, "gamma": 67.52}, "sites": [["Na", "2i", 0.2315, 0.4825, 0.0622], ["Na", "2i", 0.2362, 0.597, 0.67], ["Na", "2i", 0.2566, 0.2357, 0.4814], ["Na", "2i", 0.2665, 0.0457, 0.8901], ["Si", "2i", 0.2242, 0.843, 0.252], ["O", "2i", 0.0419, 0.15, 0.1479], ["O", "2i", 0.0414, 0.6534, 0.3061], ["O", "2i", 0.3537, 0.8466, 0.4129], ["O", "2i", 0.4638, 0.7089, 0.1255]], "relaxed_in": "r²SCAN", "starting_structure": "a calculated one from the Materials Project"}, "values": {"net_doping_per_cm3": [1e+18, 1e+19, 1e+20, 1e+21], "seebeck_coefficient_microvolt_per_K": {"300 K": [793, 594, 397, 204], "600 K": [882, 684, 486, 290], "900 K": [921, 723, 524, 327]}, "seebeck_coefficient_with_scattering_by_density_of_states_microvolt_per_K": {"300 K": [719, 520, 323, 135], "600 K": [833, 634, 436, 244], "900 K": [899, 700, 502, 308]}, "seebeck_coefficient_by_axis_microvolt_per_K": {"best conducting": {"300 K": [784, 586, 389, 199], "600 K": [898, 700, 502, 309], "900 K": [940, 742, 543, 346]}, "second": {"300 K": [776, 578, 380, 183], "600 K": [848, 650, 451, 255], "900 K": [918, 720, 521, 323]}, "third": {"300 K": [839, 641, 442, 246], "600 K": [897, 698, 500, 299], "900 K": [892, 694, 495, 297]}}, "conductivity_over_relaxation_time_1e18_per_ohm_m_s": {"300 K": [0.0016, 0.016, 0.16, 1.4], "600 K": [0.0009, 0.009, 0.089, 0.85], "900 K": [0.00069, 0.0069, 0.069, 0.67]}, "conductivity_over_relaxation_time_by_axis_1e18_per_ohm_m_s": {"best conducting": {"300 K": [0.0019, 0.019, 0.19, 1.6], "600 K": [0.0011, 0.011, 0.11, 1.1], "900 K": [0.00093, 0.0093, 0.093, 0.92]}, "second": {"300 K": [0.0019, 0.019, 0.18, 1.6], "600 K": [0.00084, 0.0084, 0.083, 0.77], "900 K": [0.00058, 0.0058, 0.058, 0.57]}, "third": {"300 K": [0.001, 0.01, 0.1, 0.97], "600 K": [0.00075, 0.0075, 0.074, 0.72], "900 K": [0.00055, 0.0055, 0.055, 0.52]}}, "fermi_level_below_the_valence_band_top_eV": {"300 K": [-0.19, -0.13, -0.07, 0.0], "600 K": [-0.44, -0.32, -0.2, -0.08], "900 K": [-0.7, -0.52, -0.34, -0.16]}, "conductivity_mass_in_electron_masses": {"300 K": [18, 18, 18, 20], "600 K": [31, 31, 32, 33], "900 K": [41, 41, 41, 42]}, "seebeck_mass_in_electron_masses": {"300 K": [10, 10, 10, 9.9], "600 K": [10, 10, 10, 10], "900 K": [9.1, 9.1, 9.1, 9.0]}, "highest_power_factor_over_relaxation_time_1e10_W_per_m_K2_s": {"300 K": 5.8, "600 K": 7.2, "900 K": 7.1}, "doping_at_that_power_factor_per_cm3": {"300 K": 1e+21, "600 K": 1e+21, "900 K": 1e+21}, "seebeck_coefficient_at_that_power_factor_microvolt_per_K": {"300 K": 204, "600 K": 290, "900 K": 327}, "gap_of_these_bands_eV": 5.03}, "ground_state": {"method": "r²SCAN", "program": "dft", "energy_above_hull_meV_per_atom": 0, "magnetic_order": "none"}, "notes_on_the_results": {"notes": ["The holes are so heavy that they may hop rather than move in bands, which the calculation assumes.", "The bands are r²SCAN's, corrected by a fit to HSE06's own levels at 40 k-points. Near the edges the fit misses a point that is left out of it by about 2 meV, on average.", "The bands have a gap of 5.03 eV, against a gap of 3.98 eV in r²SCAN with spin–orbit coupling.", "Within 0.3 eV of their top, the valence bands have maxima at the zone-boundary point k = (0.5, 0, 0.5) (one valley), at the zone-boundary point k = (0.5, 0.5, 0.5) (one valley, 0.07 eV lower), at the zone-boundary point k = (0.5, 0.5, 0) (one valley, 0.11 eV lower), at the zone-boundary point k = (0.5, 0.5, 0.5) (one valley, 0.15 eV lower) and further off at other points. Here k is in the reciprocal axes of the conventional cell. Valleys with a barrier of under 15 meV between them count as one.", "The highest power factor is sought among the dopings of 10¹⁷ to 10²¹ per cm³ that give the coefficient the carriers' own sign, and leave the Fermi level within 0.5 eV of the gap. At 300, 600 and 900 K it is still rising at one of those limits."]}, "run_times": {"this_property": ["r²SCAN+SOC single point with band energies, 5 runs (18 atoms, 48 k-points): from 13 s (bands at 9 k-points) to 36 s (bands at 102 k-points) on 16 vCPUs, summing to 2.0 min.", "Gaussian-process model of a hybrid's correction to the bands, 3 runs: 1 to 2 s each on 4 vCPUs (Intel Xeon), summing to 5 s.", "HSE06+SOC single point with band energies, 2 runs (18 atoms, 18 k-points, light settings): 72 s (bands at 12 k-points) and 95 s (bands at 18 k-points) on 16 vCPUs (AMD EPYC).", "BoltzTraP2, band interpolation and Boltzmann transport (18 atoms, 13 bands, 223 irreducible k-points): 7 s on 4 vCPUs (Intel Xeon).", "BoltzTraP2, band interpolation and search for valleys (18 atoms, 13 bands, 223 irreducible k-points): 4 s on 4 vCPUs (Intel Xeon).", "Together these used 78 vCPU-minutes."]}}